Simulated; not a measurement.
{"formula": "BaTeO3", "space_group": "P2_1/m", "property": "elastic stiffness", "method": {"name": "r²SCAN, from the stresses under strains of about 1% with the atoms relaxed, at 0 K", "program": "dft", "known_error": "In our tests of r²SCAN on semiconductors and insulators without moments, the bulk modulus was typically 6% from the measured one (167 crystals), and the shear modulus 4%, mostly too high (57)."}, "notes": ["The constants are the independent ones, in Voigt's notation, with x along a and y in the plane of a and b.", "The first three moduli are a polycrystal's, as Hill's means of Reuss's and Voigt's bounds, and they give the sound speeds and the Debye temperature. The hydrostatic bulk modulus is a single crystal's, in the limit of zero pressure. The minimum conductivity is Cahill's estimate of what vibrations alone would carry in the same solid fully disordered, at high temperature, and isn't the crystal's.", "An elastically stable crystal can still have unstable vibrations.", "The values leave out spin–orbit coupling.", "The remaining notes are on the crystal's structure and ground state.", "The gap in r²SCAN is typically 20 to 30% too narrow, by our tests."], "structure": {"cell": {"a": 4.638, "b": 5.937, "c": 7.102, "beta": 106.33}, "sites": [["Ba", "2e", 0.1608, 0.25, 0.3107], ["Te", "2e", 0.4292, 0.25, 0.8505], ["O", "2e", 0.8453, 0.25, 0.8872], ["O", "4f", 0.3223, 0.0123, 0.672]], "relaxed_in": "r²SCAN", "starting_structure": "a measured one from the Crystallography Open Database"}, "values": {"bulk_modulus_GPa": 48.1, "shear_modulus_GPa": 23.2, "young_modulus_GPa": 60.0, "poisson_ratio": 0.29, "elastically_stable": true, "elastic_constants_GPa": {"C11": 82.7, "C12": 41.2, "C13": 29.7, "C22": 87.7, "C23": 24.6, "C33": 79.5, "C44": 14.1, "C55": 22.9, "C66": 38.3, "C15": 5.5, "C25": 5.1, "C35": 5.4, "C46": 8.5}, "density_g_per_cm3": 5.54, "hydrostatic_bulk_modulus_GPa": 47.2, "bulk_modulus_bounds_GPa": [47.2, 49.0], "shear_modulus_bounds_GPa": [21.0, 25.4], "universal_anisotropy_index": 1.1, "bulk_over_shear_modulus": 2.07, "young_moduli_along_x_y_z_GPa": [58.6, 65.6, 67.0], "linear_compressibilities_along_x_y_z_per_TPa": [6.14, 6.38, 8.65], "longitudinal_sound_speed_km_per_s": 3.78, "transverse_sound_speed_km_per_s": 2.05, "mean_sound_speed_km_per_s": 2.28, "debye_temperature_K": 256, "minimum_lattice_thermal_conductivity_W_per_m_K": 0.62}, "ground_state": {"method": "r²SCAN", "program": "dft", "energy_above_hull_meV_per_atom": 0, "magnetic_order": "none"}, "run_times": {"this_property": ["r²SCAN relaxation in a fixed cell for the elastic constants, 9 runs (10 atoms, 108 k-points): from 16 s (5 steps) to 37 s (6 steps) on 4 vCPUs, summing to 3.8 min."]}}